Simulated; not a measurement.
{"formula": "CsTlTeF6", "space_group": "P3", "property": "relaxed structure and formation energy", "method": {"name": "r²SCAN", "program": "our DFT code", "known_error": "On oxides and halides in our tests, it missed measured formation enthalpies by 0.07 eV per atom and volumes by 1% on average. Its competing phases and elements may have used any of our builds. Put on one zero, their energies agreed within 0.13 meV per atom in nine of ten, but about one magnetic run in fifty ended in another state."}, "notes": ["The values with spin–orbit coupling rest on a further run, with no atom moved. All the others leave it out. In our tests on six compounds, our DFT code and VASP differed by 0.01 eV per atom on average in the coupling's effect on the formation energy.", "The hull is built from a list of measured and predicted phases of these elements, in the same method. Most of those were relaxed by a learned potential and then loosely by DFT, which in a few left the potential's cell as it was.", "Without spin–orbit coupling, which lowers free atoms of Tl, Pb, Bi and Po, the cohesive energy is too high.", "A label such as F1 counts that element's sites, in the structure's order.", "The formation energy is relative to bcc Cs, hcp Tl, trigonal Te and F₂ molecules.", "Our list of phases has no other structure of this formula, so none was compared.", "Without spin–orbit coupling, the gap in r²SCAN of a halide of Tl or Pb is typically about 10% too narrow.", "With spin–orbit coupling a gap in r²SCAN is usually too narrow, so it needn't be nearer the real one than the gap without."], "structure": {"cell": {"a": 6.683, "c": 4.385}, "sites": [["Cs", "1a", 0, 0, 0], ["Tl", "1b", "1/3", "2/3", 0.4152], ["Te", "1c", "2/3", "1/3", 0.7536], ["F", "3d", 0.023, 0.4567, 0.878], ["F", "3d", 0.412, 0.2431, 0.4618]], "relaxed_in": "r²SCAN", "before_relaxation": {"source": "a calculated one from the Alexandria database", "space_group": "P3", "cell": {"a": 6.76, "c": 4.669}, "sites": [["Cs", "1a", 0, 0, 0], ["Tl", "1b", "1/3", "2/3", 0.4367], ["Te", "1c", "2/3", "1/3", 0.7102], ["F", "3d", 0.014, 0.4489, 0.8544], ["F", "3d", 0.4071, 0.2451, 0.4368]]}}, "values": {"formation_energy_eV_per_atom": -2.386, "energy_above_hull_meV_per_atom": 45, "cohesive_energy_eV_per_atom": 3.53, "band_gap_eV": 4.7, "gap_is_direct": false, "least_direct_gap_eV": 4.99, "density_g_per_cm3": 5.67, "volume_Å3_per_atom": 18.85, "magnetic_order": "none", "formation_energy_with_spin_orbit_eV_per_atom": -2.355, "band_gap_with_spin_orbit_eV": 4.45, "least_direct_gap_with_spin_orbit_eV": 4.58, "dimensions_of_bonding": 3, "is_polar": true, "nearest_neighbours_Å": {"Te–F": 1.97, "Tl–F": 2.73, "Cs–F": 3.03}, "neighbours": {"Cs": "9 F (3 at 3.03, 3 at 3.14 and 3 at 3.36 Å) [3 more F at 3.75 Å]", "Tl": "9 F (3 at 2.73, 3 at 2.98 and 3 at 3.13 Å) [3 more F at 3.62 Å]", "Te": "6 F (3 at 1.97 and 3 at 2.16 Å)", "F1": "1 Te at 2.16 Å, 2 Tl at 2.73 and 2.98 Å and 1 Cs at 3.03 Å", "F2": "1 Te at 1.97 Å, 1 Tl at 3.13 Å and 2 Cs at 3.14 and 3.36 Å"}, "lowest_mixture_of_other_formulas": [{"formula": "CsTeF5", "space_group": "Pnma", "share_of_atoms": 0.778, "formation_energy_eV_per_atom": -2.588, "structure_is_from": "the Materials Project"}, {"formula": "TlF", "space_group": "Pbcm", "share_of_atoms": 0.222, "formation_energy_eV_per_atom": -1.882, "structure_is_from": "the Materials Project"}], "energy_above_that_mixture_meV_per_atom": 45}, "notes_on_the_results": {"notes": ["DFT reaches this structure both by itself and after a learned potential has taken the relaxation's first steps. No distortion of lower symmetry was looked for, except any that an order of spins or orbitals brings, so the crystal may be unstable against one.", "Through its 9 F, Tl shares faces with 2 Tl, edges with 3 Te, and corners with 3 Te. Through its 6 F, Te shares edges with 3 Tl, and corners with 3 Tl. That count leaves out Cs.", "No moments survive from a start with parallel spins.", "The band gap is indirect, from Γ to K. The least direct gap lies at Γ."]}, "run_times": {"relaxation_and_ground_state": ["The learned potential PET-MAD, first guess at the structure, which DFT may not use (9 atoms): 13 s on 4 vCPUs (AMD EPYC).", "Our DFT code, r²SCAN single point, 4 runs (9 atoms): from 6 s (36 k-points) to 17 s (243 k-points) on 4 vCPUs (Intel Xeon), summing to 51 s.", "Our DFT code, r²SCAN relaxation, 3 runs (9 atoms): from 9 s (36 k-points, 2 steps) to 17 s (36 k-points, 7 steps) on 4 vCPUs (Intel Xeon), summing to 43 s.", "Our DFT code, r²SCAN single point with band energies, 2 runs (9 atoms, 48 k-points): 7 s (bands at 10 k-points) and 20 s (bands at 59 k-points) on 4 vCPUs (Intel Xeon).", "Our DFT code, r²SCAN+SOC single point with band energies (9 atoms, 36 k-points, bands at 10 k-points): 33 s on 4 vCPUs (Intel Xeon).", "Our DFT code, r²SCAN+SOC single point with band energies (9 atoms, 36 k-points, with a search for the band edges over many further k-points): 11 s on 16 vCPUs (Intel Xeon).", "Together these used 14 vCPU-minutes."]}}